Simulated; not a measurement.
{"formula": "K2NpPuSe4", "space_group": "P2/m", "property": "magnetic ground state among collinear orders", "method": {"name": "r²SCAN+rVV10", "program": "dft", "known_error": "On compounds of Ce, Yb and the actinides in our tests, it told rightly whether a magnet has a net moment or is an antiferromagnet in 29 of 41, and gave moments to 30 of 43 that have no magnetic order."}, "notes": ["The moments are spins alone, and a site's is that within a sphere whose radius is about 0.4 of its atom's shortest bond.", "A label such as Se1 counts that element's sites, in the structure's order.", "The values with spin–orbit coupling rest on a further run, with no atom moved and the spins started along c. All the others leave it out. A small change in an actinide's spin doesn't show that the coupling matters little.", "A partly filled 5f shell has several states in r²SCAN, and a calculation can end in one that is up to 0.1 eV per atom above the lowest, with another gap and another ranking of the magnetic orders.", "The moments on neptunium and plutonium are the spins alone, without the orbital moment, which opposes the spin and is usually as large or larger. The real moments on neptunium and plutonium, and their order, may be quite different, or they may vanish. With five 5f electrons plutonium's real moment is about 1 μB at most, and with six it is zero, so a larger spin here doesn't mean a larger real moment.", "r²SCAN puts the filled 5f levels of neptunium and plutonium too high and the empty ones too low, so the real gap may be much wider than r²SCAN's."], "caution": "Some of these results are doubtful; see the notes after them.", "values": {"magnetic_order": "ferromagnetic", "kind_of_order_is_decided_in_this_method": true, "net_moment_μB_per_formula_unit": 9.0, "magnetisation_T": 0.44, "site_moments_μB": {"Np": 3.73, "Pu": 4.86, "Se1": -0.05, "Se2": -0.06}, "with_spin_orbit": {"sizes_of_spin_moments_μB": {"Np": 3.58, "Pu": 4.68}, "net_spin_moment_μB_per_formula_unit": 8.73}, "without_it_on_the_same_k_points": {"sizes_of_spin_moments_μB": {"Np": 3.73, "Pu": 4.87}, "net_spin_moment_μB_per_formula_unit": 9.0}, "list_of_orders": [{"order": "parallel spins", "energy_meV_per_magnetic_atom": 0}, {"order": "spins opposed in half of the Np–Pu pairs at 4.29 Å, none of the Np–Np pairs at 4.32 Å and none of the Pu–Pu pairs at 4.32 Å", "energy_meV_per_magnetic_atom": 5.1}, {"order": "spins opposed in half of the Np–Pu pairs at 4.29 Å, none of the Np–Np pairs at 4.32 Å and all of the Pu–Pu pairs at 4.32 Å", "energy_meV_per_magnetic_atom": 5.4}, {"order": "spins opposed in all of the Np–Pu pairs at 4.29 Å, none of the Np–Np pairs at 4.32 Å and none of the Pu–Pu pairs at 4.32 Å", "energy_meV_per_magnetic_atom": 16.5}, {"order": "Np opposed to Pu (spins opposed in all of the Np–Pu pairs at 4.29 Å, none of the Np–Np pairs at 4.32 Å and none of the Pu–Pu pairs at 4.32 Å)", "energy_meV_per_magnetic_atom": 18.3}]}, "structure": {"cell": {"a": 7.416, "b": 4.319, "c": 7.928, "beta": 108.34}, "sites": [["K", "1a", 0, 0, 0], ["K", "1e", 0.5, 0.5, 0], ["Np", "1f", 0, 0.5, 0.5], ["Pu", "1g", 0.5, 0, 0.5], ["Se", "2m", 0.2377, 0, 0.7115], ["Se", "2n", 0.2636, 0.5, 0.2892]], "relaxed_in": "r²SCAN+rVV10", "starting_structure": "a calculated one from the Alexandria database"}, "ground_state": {"method": "r²SCAN+rVV10", "program": "dft", "energy_above_hull_meV_per_atom": 0}, "notes_on_the_results": {"notes": ["By their coarse meshes of k-points, the list's energies can be several meV off.", "This is the lowest state found from nine collinear starts. The list's distances and energies, per Np or Pu atom, are from rougher runs with fewer k-points, on the structure relaxed from parallel spins. With the full k-points, and relaxed only where that promised a gain, the best other state (spins opposed in half of the Np–Pu pairs at 4.29 Å, none of Np–Np at 4.32 Å and all of Pu–Pu at 4.32 Å) lies 14.8 meV per Np or Pu atom higher. The list leaves out further states, from +7.8 up."]}}